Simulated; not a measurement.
{"material": "amorphous AlBO₃ on InGaAs₂", "family": "amorphous insulators on silicon, germanium and other cubic channels", "design": {"channel": "InGaAs2", "host": "Al", "guest": "B", "share": 0.5, "nitrogen": 0}, "what": "one periodic stack of amorphous AlBO₃ and InGaAs₂(001), with two interfaces", "formula": "Al35Ga24In24As40B35O117", "method": "A stack is periodic, with two abrupt interfaces on InGaAs₂(001), and has no native oxide, interlayer, hydrogen or fixed charge. Both of the channel's faces end in Ga and In. The insulator has just enough extra anions to take the electrons of the faces' cut bonds. The channel is an unstrained, ordered cell of eight atoms, and not a random alloy. The insulator was melted and quenched between the faces by the learned potential PET-MAD, with every mass set to 25 u, under restraints that keep the channel whole, its back bonds free of anions, the anions apart and the film unpolarised. Then r²SCAN relaxed it for up to about eight steps at one k-point, with the channel's inner planes held, and lined up the two sides by the potentials at their atoms. The insulator's edges are medians over 6 cells of the glass alone, which PET-MAD quenched and r²SCAN relaxed. They are from PBE0 with 1/ε∞ of exact exchange, in one snapshot of PET-MAD's zero-point and 300 K vibrations. The channel's edges are HSE06's at r²SCAN's lattice, with the valence edge raised as spin–orbit coupling raises r²SCAN's. The code is our DFT code, but for the channel's lattice and spin–orbit shift and the glass's ε∞, which are VASP's.", "check_against_measurements": {"summary": "This method failed its check, against internal photoemission from one group on 12 channels and photoemission from seven groups on silicon. Between channels, a change in the insulator's conduction edge over the channel's valence edge was 0.68 eV off (root mean square), where 0.5 was allowed and predicting no change gives 0.70. A change of insulator was 0.69 eV off for electrons, against 0.64, and 0.87 for holes, against 0.92. Without silica, both were about twice as far off as predicting no change. Against internal photoemission, the conduction edges of insulators other than silica lay 0.5 eV too low on silicon, on average, and 0.5 eV too high on germanium. Barriers for holes were 0.7 eV too high on average, and Al₂O₃'s and HfO₂'s on silicon 0.9 to 2.3 eV too high. Nine of the alloy channels weren't compared, SiGe among them. The channel's gap, which the barrier for electrons subtracts, is unchecked, as are the density, the permittivity and the bonds.", "properties": {}}, "caveats": ["The potential feels no long-range field, and it sets where the ions near the interface end up, and so the interface's dipole. Melting eight pairs again in r²SCAN moved their mean barriers by up to 0.7 eV, and the standard errors leave that out.", "A stack has a gap if r²SCAN gives it over 0.3 eV at its one k-point. The others are averaged in, and the mean is unsound if they are the majority.", "By our own rule, a cell is partly crystallised if its cations' strongest Bragg peak is over half a perfect crystal's. Glassy ones have 0.15 to 0.4 of it, and some lie between.", "The hybrid's gaps of these glasses can miss those of real films by about 2 eV either way. Silica's is 9.9 eV against a measured 8.9 (Afanas'ev and Stesmans, 2000)."], "against_photoemission": "This very pair wasn't compared. In the check's Al₂O₃ on InGaAs₂, the insulator's conduction edge over the channel's valence edge is 0.27 eV below one group's measured value, and the barrier for holes is 1.33 eV above what follows from that group's gap of the insulator. This design may miss by another amount.", "this_stack": {"electron_barrier_ev": 3.751, "hole_barrier_ev": 4.208, "r2scan_gap_at_one_k_point_ev": 1.438}, "mean_of_all_stacks": {"electron_barrier_ev": 4.162, "hole_barrier_ev": 3.797, "percent_with_a_gap": 100.0}, "partly_crystallised": false, "strongest_bragg_peak_of_the_cations": 0.174, "mean_atom_of_the_channel_faces": {"bonds_to_insulator_anions": 2.375, "bonds_to_insulator_cations": 0.188, "bonds_along_the_face": 0.0, "share_with_under_four_bonds": 0.0}, "largest_force_left_ev_angstrom": 0.335, "quench_ps": 14.4, "structure_from_learned_potential": {"lattice_angstrom": [[11.782, 0.0, 0.0], [0.0, 11.782, 0.0], [0.0, 0.0, 33.059]], "sites_fractional": [["Ga", 0.9871, 0.9638, 0.4525], ["In", 0.2159, 0.2462, 0.4583], ["Ga", 0.9942, 0.5151, 0.4404], ["In", 0.2132, 0.7204, 0.4445], ["Ga", 0.5194, 0.0277, 0.4392], ["In", 0.7849, 0.2847, 0.4439], ["Ga", 0.5402, 0.5183, 0.4402], ["In", 0.7316, 0.7533, 0.4364], ["As", 0.1186, 0.382, 0.4032], ["As", 0.3777, 0.1482, 0.4059], ["As", 0.11, 0.8718, 0.3995], ["As", 0.3918, 0.6334, 0.4041], ["As", 0.6255, 0.3742, 0.3978], ["As", 0.8972, 0.1282, 0.4039], ["As", 0.6151, 0.8903, 0.3935], ["As", 0.885, 0.6394, 0.3953], ["Ga", 0.0037, 0.2529, 0.3573], ["In", 0.2551, 0.0072, 0.3598], ["Ga", 0.0031, 0.7543, 0.353], ["In", 0.2569, 0.5038, 0.3578], ["Ga", 0.4983, 0.2525, 0.3569], ["In", 0.762, 0.0134, 0.356], ["Ga", 0.4993, 0.7564, 0.3552], ["In", 0.7549, 0.5044, 0.3546], ["As", 0.1151, 0.125, 0.3118], ["As", 0.385, 0.375, 0.3118], ["As", 0.1151, 0.625, 0.3118], ["As", 0.385, 0.875, 0.3118], ["As", 0.6151, 0.125, 0.3118], ["As", 0.885, 0.375, 0.3118], ["As", 0.6151, 0.625, 0.3118], ["As", 0.885, 0.875, 0.3118], ["Ga", 0.0, 0.0, 0.2673], ["In", 0.25, 0.25, 0.2673], ["Ga", 0.0, 0.5, 0.2673], ["In", 0.25, 0.75, 0.2673], ["Ga", 0.5, 0.0, 0.2673], ["In", 0.75, 0.25, 0.2673], ["Ga", 0.5, 0.5, 0.2673], ["In", 0.75, 0.75, 0.2673], ["As", 0.1151, 0.375, 0.2227], ["As", 0.385, 0.125, 0.2227], ["As", 0.1151, 0.875, 0.2227], ["As", 0.385, 0.625, 0.2227], ["As", 0.6151, 0.375, 0.2227], ["As", 0.885, 0.125, 0.2227], ["As", 0.6151, 0.875, 0.2227], ["As", 0.885, 0.625, 0.2227], ["Ga", 0.0, 0.25, 0.1782], ["In", 0.25, 0.0, 0.1782], ["Ga", 0.0, 0.75, 0.1782], ["In", 0.25, 0.5, 0.1782], ["Ga", 0.5, 0.25, 0.1782], ["In", 0.75, 0.0, 0.1782], ["Ga", 0.5, 0.75, 0.1782], ["In", 0.75, 0.5, 0.1782], ["As", 0.1151, 0.125, 0.1336], ["As", 0.385, 0.375, 0.1336], ["As", 0.1151, 0.625, 0.1336], ["As", 0.385, 0.875, 0.1336], ["As", 0.6151, 0.125, 0.1336], ["As", 0.885, 0.375, 0.1336], ["As", 0.6151, 0.625, 0.1336], ["As", 0.885, 0.875, 0.1336], ["Ga", 0.0079, 0.9878, 0.0882], ["In", 0.2557, 0.2453, 0.0884], ["Ga", 0.0022, 0.4973, 0.0888], ["In", 0.2498, 0.752, 0.0889], ["Ga", 0.496, 0.0017, 0.0914], ["In", 0.7585, 0.245, 0.0881], ["Ga", 0.4991, 0.5004, 0.09], ["In", 0.7624, 0.7401, 0.0893], ["As", 0.1247, 0.3784, 0.0464], ["As", 0.3799, 0.1111, 0.0425], ["As", 0.1302, 0.8699, 0.0375], ["As", 0.3821, 0.6247, 0.0449], ["As", 0.6212, 0.3834, 0.0471], ["As", 0.8914, 0.1065, 0.0455], ["As", 0.6167, 0.8717, 0.0547], ["As", 0.8901, 0.6162, 0.0404], ["Ga", 0.0194, 0.2324, 0.0085], ["In", 0.2451, 0.007, 0.9831], ["Ga", 0.0234, 0.7239, 0.9958], ["In", 0.2395, 0.5178, 0.9979], ["Ga", 0.5222, 0.2332, 0.0122], ["In", 0.7173, 0.0097, 0.0079], ["Ga", 0.4981, 0.7627, 0.0087], ["In", 0.7366, 0.509, 0.9953], ["O", 0.6344, 0.1516, 0.9856], ["O", 0.9295, 0.9439, 0.6635], ["O", 0.9778, 0.542, 0.753], ["O", 0.9205, 0.7698, 0.6086], ["O", 0.1009, 0.3618, 0.7912], ["B", 0.8464, 0.0941, 0.7222], ["O", 0.4641, 0.2899, 0.6447], ["O", 0.0535, 0.7542, 0.7577], ["O", 0.0676, 0.9664, 0.9442], ["O", 0.53, 0.8607, 0.8107], ["B", 0.2709, 0.6625, 0.7515], ["O", 0.4498, 0.9255, 0.7199], ["O", 0.5892, 0.6433, 0.783], ["Al", 0.8208, 0.2737, 0.671], ["Al", 0.3439, 0.8216, 0.708], ["B", 0.7897, 0.8754, 0.5005], ["B", 0.7615, 0.9956, 0.9264], ["O", 0.3852, 0.9846, 0.5424], ["Al", 0.3849, 0.8757, 0.5073], ["B", 0.6394, 0.6925, 0.9458], ["O", 0.4897, 0.0534, 0.9232], ["O", 0.7188, 0.463, 0.5294], ["Al", 0.1051, 0.503, 0.7795], ["Al", 0.0767, 0.5264, 0.9201], ["O", 0.753, 0.5917, 0.7104], ["B", 0.0418, 0.1436, 0.4863], ["B", 0.4348, 0.6466, 0.5371], ["O", 0.2391, 0.9921, 0.9138], ["B", 0.5555, 0.2003, 0.7875], ["Al", 0.8342, 0.8445, 0.642], ["Al", 0.5999, 0.3893, 0.8679], ["O", 0.8511, 0.209, 0.6219], ["Al", 0.0414, 0.8639, 0.8398], ["O", 0.0441, 0.1823, 0.8147], ["O", 0.2668, 0.2068, 0.5237], ["O", 0.7086, 0.2992, 0.8334], ["Al", 0.7561, 0.2024, 0.8729], ["O", 0.1487, 0.9673, 0.5425], ["Al", 0.858, 0.0032, 0.802], ["O", 0.0067, 0.9571, 0.8004], ["O", 0.229, 0.9331, 0.6936], ["O", 0.5192, 0.4495, 0.7492], ["B", 0.7921, 0.2179, 0.5847], ["O", 0.7507, 0.9578, 0.6218], ["B", 0.1442, 0.8797, 0.5139], ["O", 0.0838, 0.077, 0.6567], ["Al", 0.9608, 0.6696, 0.7861], ["Al", 0.529, 0.9119, 0.9305], ["O", 0.7679, 0.4272, 0.9409], ["O", 0.3522, 0.0018, 0.852], ["O", 0.7001, 0.2745, 0.5041], ["O", 0.6834, 0.8243, 0.4995], ["Al", 0.499, 0.0693, 0.5679], ["Al", 0.557, 0.189, 0.6573], ["O", 0.4773, 0.2706, 0.959], ["O", 0.1811, 0.0675, 0.5975], ["O", 0.3861, 0.8563, 0.8999], ["B", 0.701, 0.6817, 0.6922], ["Al", 0.8568, 0.4901, 0.7276], ["B", 0.241, 0.035, 0.7164], ["B", 0.7159, 0.3535, 0.537], ["O", 0.8766, 0.9779, 0.925], ["B", 0.6546, 0.9925, 0.6058], ["O", 0.2361, 0.5664, 0.7677], ["B", 0.1236, 0.6501, 0.851], ["O", 0.0569, 0.7813, 0.6856], ["O", 0.597, 0.9274, 0.8701], ["Al", 0.9326, 0.0794, 0.6405], ["O", 0.1454, 0.7635, 0.8481], ["O", 0.2851, 0.398, 0.5057], ["O", 0.894, 0.1512, 0.6901], ["O", 0.7351, 0.0646, 0.7234], ["Al", 0.4739, 0.7291, 0.7959], ["Al", 0.9129, 0.3589, 0.9301], ["O", 0.342, 0.0933, 0.7152], ["O", 0.7701, 0.8894, 0.8012], ["Al", 0.433, 0.7152, 0.8953], ["O", 0.6932, 0.5168, 0.8672], ["O", 0.3073, 0.3504, 0.575], ["O", 0.4662, 0.7618, 0.53], ["B", 0.961, 0.9161, 0.9445], ["O", 0.3597, 0.5916, 0.5122], ["B", 0.0968, 0.9826, 0.5839], ["O", 0.5547, 0.1607, 0.5327], ["O", 0.5637, 0.7527, 0.9219], ["Al", 0.612, 0.8104, 0.5457], ["O", 0.1041, 0.6047, 0.9671], ["Al", 0.8909, 0.0363, 0.5446], ["O", 0.4826, 0.2875, 0.7919], ["Al", 0.9813, 0.139, 0.8657], ["O", 0.0973, 0.878, 0.6083], ["O", 0.4796, 0.5932, 0.5693], ["B", 0.0143, 0.2899, 0.7961], ["B", 0.8195, 0.7856, 0.8074], ["O", 0.0453, 0.8498, 0.4947], ["Al", 0.7874, 0.542, 0.9067], ["O", 0.7202, 0.0934, 0.9106], ["O", 0.4497, 0.8778, 0.9772], ["O", 0.4614, 0.6674, 0.8458], ["O", 0.8454, 0.0981, 0.8422], ["B", 0.1156, 0.0186, 0.9075], ["O", 0.0854, 0.3772, 0.9301], ["Al", 0.0542, 0.0768, 0.7755], ["O", 0.7895, 0.1305, 0.5596], ["O", 0.0606, 0.732, 0.558], ["O", 0.1174, 0.0777, 0.4638], ["O", 0.0606, 0.596, 0.8197], ["B", 0.1667, 0.1297, 0.6339], ["Al", 0.6308, 0.5492, 0.7446], ["O", 0.9847, 0.0355, 0.5863], ["O", 0.8146, 0.6945, 0.7822], ["O", 0.6263, 0.2655, 0.8968], ["Al", 0.6072, 0.6037, 0.8353], ["O", 0.1484, 0.1737, 0.9814], ["O", 0.8656, 0.6573, 0.5023], ["Al", 0.7791, 0.5429, 0.4913], ["B", 0.5055, 0.6791, 0.6692], ["O", 0.9486, 0.0772, 0.4983], ["B", 0.0204, 0.7847, 0.5912], ["B", 0.4127, 0.5016, 0.9241], ["Al", 0.3474, 0.265, 0.6159], ["B", 0.1, 0.7504, 0.721], ["O", 0.9404, 0.8154, 0.9622], ["O", 0.3537, 0.4313, 0.9536], ["O", 0.5964, 0.9439, 0.5724], ["B", 0.3725, 0.4777, 0.5002], ["O", 0.3827, 0.1383, 0.5901], ["O", 0.6803, 0.2318, 0.685], ["O", 0.7449, 0.7648, 0.6712], ["O", 0.606, 0.66, 0.9844], ["O", 0.4447, 0.9151, 0.4639], ["Al", 0.4937, 0.9949, 0.8365], ["O", 0.0827, 0.6196, 0.4735], ["O", 0.0948, 0.1441, 0.9028], ["B", 0.6546, 0.1527, 0.7204], ["O", 0.6273, 0.1226, 0.4657], ["O", 0.5459, 0.0996, 0.8052], ["Al", 0.2784, 0.0837, 0.5554], ["O", 0.5827, 0.6712, 0.7023], ["O", 0.7438, 0.6578, 0.9346], ["O", 0.3014, 0.2542, 0.9247], ["O", 0.4651, 0.4433, 0.4806], ["O", 0.223, 0.2222, 0.6423], ["O", 0.7371, 0.3165, 0.5762], ["O", 0.6385, 0.7128, 0.5829], ["B", 0.6131, 0.8388, 0.8432], ["O", 0.8729, 0.395, 0.6891], ["O", 0.3656, 0.7306, 0.7598], ["O", 0.6522, 0.2189, 0.7594], ["O", 0.8311, 0.9058, 0.5366], ["Al", 0.0823, 0.9137, 0.6645], ["O", 0.0555, 0.9827, 0.8719], ["O", 0.9205, 0.776, 0.8318], ["B", 0.556, 0.6429, 0.5963], ["B", 0.5109, 0.4022, 0.7859], ["O", 0.2429, 0.829, 0.5007], ["O", 0.5386, 0.1114, 0.706], ["O", 0.9156, 0.2987, 0.9777], ["B", 0.3779, 0.3136, 0.9447], ["O", 0.591, 0.088, 0.6175], ["O", 0.6883, 0.9302, 0.9496], ["O", 0.9331, 0.5101, 0.9067], ["O", 0.8657, 0.4433, 0.4636], ["O", 0.2185, 0.7181, 0.7188], ["O", 0.7444, 0.4507, 0.7622], ["O", 0.4904, 0.4528, 0.9007], ["O", 0.541, 0.6198, 0.6361], ["O", 0.5406, 0.4554, 0.822], ["O", 0.8951, 0.2558, 0.8896], ["Al", 0.0021, 0.7029, 0.5097], ["Al", 0.7601, 0.3196, 0.7855], ["B", 0.4442, 0.0373, 0.7151], ["O", 0.9068, 0.3031, 0.7827], ["O", 0.1566, 0.5868, 0.8826], ["B", 0.3266, 0.9531, 0.8877], ["B", 0.2868, 0.3181, 0.5374], ["O", 0.3774, 0.6104, 0.926], ["O", 0.9077, 0.0782, 0.7566], ["O", 0.4091, 0.7375, 0.6717], ["O", 0.6705, 0.7419, 0.848], ["Al", 0.1576, 0.2467, 0.9339], ["O", 0.1568, 0.0705, 0.7404], ["Al", 0.582, 0.1635, 0.9331], ["O", 0.057, 0.2535, 0.4921], ["O", 0.6631, 0.599, 0.4618], ["O", 0.8417, 0.8888, 0.4633], ["B", 0.6228, 0.1796, 0.5015]]}, "structure_after_r2scan": {"lattice_angstrom": [[11.782, 0.0, 0.0], [0.0, 11.782, 0.0], [0.0, 0.0, 33.059]], "sites_fractional": [["Ga", 0.982, 0.9613, 0.4514], ["In", 0.213, 0.2372, 0.4585], ["Ga", 0.9901, 0.5077, 0.4397], ["In", 0.2099, 0.714, 0.4439], ["Ga", 0.5166, 0.021, 0.4393], ["In", 0.7787, 0.2773, 0.4446], ["Ga", 0.5347, 0.5125, 0.4395], ["In", 0.7301, 0.744, 0.4373], ["As", 0.1171, 0.3755, 0.4037], ["As", 0.3756, 0.1443, 0.4063], ["As", 0.1075, 0.8673, 0.3995], ["As", 0.3891, 0.6316, 0.404], ["As", 0.6224, 0.3686, 0.398], ["As", 0.8938, 0.1249, 0.4042], ["As", 0.6142, 0.8841, 0.3947], ["As", 0.883, 0.6347, 0.3952], ["Ga", 0.0016, 0.2505, 0.3575], ["In", 0.2528, 0.0039, 0.3602], ["Ga", 0.0007, 0.7517, 0.3528], ["In", 0.2536, 0.5003, 0.3582], ["Ga", 0.4954, 0.2491, 0.3568], ["In", 0.7587, 0.0093, 0.3563], ["Ga", 0.4982, 0.7545, 0.3553], ["In", 0.7512, 0.4999, 0.3548], ["As", 0.1151, 0.125, 0.3118], ["As", 0.385, 0.375, 0.3118], ["As", 0.1151, 0.625, 0.3118], ["As", 0.385, 0.875, 0.3118], ["As", 0.6151, 0.125, 0.3118], ["As", 0.885, 0.375, 0.3118], ["As", 0.6151, 0.625, 0.3118], ["As", 0.885, 0.875, 0.3118], ["Ga", 0.0, 0.0, 0.2673], ["In", 0.25, 0.25, 0.2673], ["Ga", 0.0, 0.5, 0.2673], ["In", 0.25, 0.75, 0.2673], ["Ga", 0.5, 0.0, 0.2673], ["In", 0.75, 0.25, 0.2673], ["Ga", 0.5, 0.5, 0.2673], ["In", 0.75, 0.75, 0.2673], ["As", 0.1151, 0.375, 0.2227], ["As", 0.385, 0.125, 0.2227], ["As", 0.1151, 0.875, 0.2227], ["As", 0.385, 0.625, 0.2227], ["As", 0.6151, 0.375, 0.2227], ["As", 0.885, 0.125, 0.2227], ["As", 0.6151, 0.875, 0.2227], ["As", 0.885, 0.625, 0.2227], ["Ga", 0.0, 0.25, 0.1782], ["In", 0.25, 0.0, 0.1782], ["Ga", 0.0, 0.75, 0.1782], ["In", 0.25, 0.5, 0.1782], ["Ga", 0.5, 0.25, 0.1782], ["In", 0.75, 0.0, 0.1782], ["Ga", 0.5, 0.75, 0.1782], ["In", 0.75, 0.5, 0.1782], ["As", 0.1151, 0.125, 0.1336], ["As", 0.385, 0.375, 0.1336], ["As", 0.1151, 0.625, 0.1336], ["As", 0.385, 0.875, 0.1336], ["As", 0.6151, 0.125, 0.1336], ["As", 0.885, 0.375, 0.1336], ["As", 0.6151, 0.625, 0.1336], ["As", 0.885, 0.875, 0.1336], ["Ga", 0.0048, 0.9899, 0.088], ["In", 0.2562, 0.2449, 0.0886], ["Ga", 0.0034, 0.4991, 0.089], ["In", 0.2513, 0.7501, 0.0888], ["Ga", 0.4942, 0.0029, 0.0916], ["In", 0.7563, 0.2434, 0.0891], ["Ga", 0.4989, 0.5025, 0.0888], ["In", 0.7638, 0.736, 0.0889], ["As", 0.1292, 0.383, 0.0466], ["As", 0.3725, 0.1056, 0.0417], ["As", 0.1213, 0.8645, 0.0392], ["As", 0.386, 0.6303, 0.0429], ["As", 0.6176, 0.3738, 0.0458], ["As", 0.8873, 0.1085, 0.0439], ["As", 0.6162, 0.8717, 0.057], ["As", 0.8871, 0.6062, 0.0394], ["Ga", 0.0146, 0.2438, 0.0105], ["In", 0.2202, 0.0082, 0.9863], ["Ga", 0.0184, 0.7168, 0.9957], ["In", 0.2434, 0.5216, 0.9968], ["Ga", 0.5167, 0.2239, 0.0112], ["In", 0.7132, 0.0029, 0.0076], ["Ga", 0.5037, 0.7732, 0.0067], ["In", 0.776, 0.4466, 0.9972], ["O", 0.6248, 0.1392, 0.9836], ["O", 0.9259, 0.9213, 0.6648], ["O", 0.9747, 0.5235, 0.7508], ["O", 0.9137, 0.7577, 0.6067], ["O", 0.0906, 0.3477, 0.7943], ["B", 0.8293, 0.0686, 0.7239], ["O", 0.455, 0.2768, 0.6471], ["O", 0.0413, 0.7427, 0.7496], ["O", 0.0666, 0.9669, 0.9461], ["O", 0.5329, 0.8585, 0.8094], ["B", 0.268, 0.6473, 0.7535], ["O", 0.444, 0.9092, 0.7184], ["O", 0.5862, 0.6353, 0.7817], ["Al", 0.8107, 0.2526, 0.6728], ["Al", 0.3415, 0.8021, 0.7084], ["B", 0.7844, 0.8702, 0.5002], ["B", 0.7635, 0.9946, 0.9268], ["O", 0.3805, 0.9728, 0.5441], ["Al", 0.379, 0.8675, 0.5075], ["B", 0.6424, 0.6893, 0.9478], ["O", 0.4988, 0.0458, 0.9092], ["O", 0.72, 0.4537, 0.5305], ["Al", 0.0986, 0.4878, 0.7815], ["Al", 0.0737, 0.5223, 0.9192], ["O", 0.7612, 0.5884, 0.7145], ["B", 0.0372, 0.1385, 0.4873], ["B", 0.4333, 0.6356, 0.5345], ["O", 0.2341, 0.9814, 0.9136], ["B", 0.554, 0.1896, 0.7932], ["Al", 0.8279, 0.8283, 0.6409], ["Al", 0.5999, 0.3856, 0.8685], ["O", 0.8414, 0.1906, 0.6238], ["Al", 0.0132, 0.8494, 0.8481], ["O", 0.0349, 0.1616, 0.8129], ["O", 0.2629, 0.1951, 0.525], ["O", 0.7142, 0.2966, 0.8337], ["Al", 0.7548, 0.1984, 0.873], ["O", 0.1422, 0.959, 0.5424], ["Al", 0.8379, 0.9848, 0.8066], ["O", 0.9817, 0.9298, 0.8043], ["O", 0.223, 0.9131, 0.6936], ["O", 0.5139, 0.4369, 0.7497], ["B", 0.7847, 0.2047, 0.5863], ["O", 0.7479, 0.9488, 0.6236], ["B", 0.138, 0.8724, 0.5133], ["O", 0.0752, 0.0608, 0.6574], ["Al", 0.9558, 0.6558, 0.7785], ["Al", 0.5408, 0.9018, 0.9264], ["O", 0.7644, 0.4139, 0.9359], ["O", 0.3474, 0.9891, 0.8522], ["O", 0.6948, 0.2663, 0.5057], ["O", 0.6771, 0.8204, 0.4995], ["Al", 0.4934, 0.0584, 0.5695], ["Al", 0.5465, 0.1754, 0.6601], ["O", 0.4719, 0.2569, 0.9571], ["O", 0.174, 0.0552, 0.5982], ["O", 0.3817, 0.8453, 0.9002], ["B", 0.701, 0.6624, 0.6912], ["Al", 0.8524, 0.4706, 0.7265], ["B", 0.2282, 0.0098, 0.7193], ["B", 0.7142, 0.3442, 0.5384], ["O", 0.8789, 0.9821, 0.9273], ["B", 0.6504, 0.9828, 0.6076], ["O", 0.2296, 0.5531, 0.7702], ["B", 0.1102, 0.6415, 0.8497], ["O", 0.0681, 0.7533, 0.678], ["O", 0.6078, 0.9121, 0.8702], ["Al", 0.9221, 0.0587, 0.642], ["O", 0.1248, 0.7553, 0.8497], ["O", 0.282, 0.3864, 0.5068], ["O", 0.8788, 0.1269, 0.6921], ["O", 0.717, 0.043, 0.7243], ["Al", 0.4757, 0.7293, 0.7966], ["Al", 0.9132, 0.3579, 0.927], ["O", 0.3273, 0.0718, 0.7211], ["O", 0.7404, 0.8796, 0.8114], ["Al", 0.4353, 0.7074, 0.8956], ["O", 0.6907, 0.5124, 0.8669], ["O", 0.3008, 0.3378, 0.5766], ["O", 0.4615, 0.7521, 0.5292], ["B", 0.96, 0.916, 0.9466], ["O", 0.3554, 0.582, 0.5104], ["B", 0.0899, 0.9716, 0.5837], ["O", 0.5499, 0.1491, 0.5342], ["O", 0.5649, 0.7426, 0.9211], ["Al", 0.6073, 0.8027, 0.5457], ["O", 0.1032, 0.6012, 0.9654], ["Al", 0.885, 0.0284, 0.5449], ["O", 0.4794, 0.2766, 0.7937], ["Al", 0.9779, 0.1274, 0.8663], ["O", 0.0912, 0.8656, 0.6071], ["O", 0.4832, 0.5776, 0.5647], ["B", 0.0075, 0.27, 0.7948], ["B", 0.7948, 0.7569, 0.8258], ["O", 0.0395, 0.8436, 0.4939], ["Al", 0.7837, 0.54, 0.9069], ["O", 0.7218, 0.0933, 0.912], ["O", 0.466, 0.8899, 0.9742], ["O", 0.4658, 0.6622, 0.8458], ["O", 0.8393, 0.0893, 0.8438], ["B", 0.1146, 0.0137, 0.9074], ["O", 0.0785, 0.3715, 0.9285], ["Al", 0.0358, 0.045, 0.7774], ["O", 0.7805, 0.1177, 0.5609], ["O", 0.0548, 0.7212, 0.5566], ["O", 0.1115, 0.0713, 0.4647], ["O", 0.0482, 0.5925, 0.8169], ["B", 0.158, 0.1154, 0.635], ["Al", 0.626, 0.5357, 0.7449], ["O", 0.9771, 0.023, 0.5871], ["O", 0.8214, 0.6876, 0.7924], ["O", 0.6214, 0.2585, 0.895], ["Al", 0.6048, 0.5957, 0.8344], ["O", 0.1353, 0.1773, 0.981], ["O", 0.8596, 0.652, 0.5003], ["Al", 0.7748, 0.5342, 0.4913], ["B", 0.5028, 0.6558, 0.6674], ["O", 0.9431, 0.0745, 0.4997], ["B", 0.0144, 0.7727, 0.5898], ["B", 0.4124, 0.4943, 0.9244], ["Al", 0.3393, 0.2524, 0.6176], ["B", 0.1004, 0.7292, 0.7155], ["O", 0.9386, 0.8148, 0.9632], ["O", 0.3548, 0.4233, 0.9541], ["O", 0.593, 0.9341, 0.574], ["B", 0.3677, 0.4666, 0.4995], ["O", 0.3764, 0.1257, 0.5919], ["O", 0.6698, 0.2156, 0.6879], ["O", 0.7359, 0.7454, 0.6681], ["O", 0.611, 0.6735, 0.9868], ["O", 0.4369, 0.9128, 0.4646], ["Al", 0.4968, 0.0057, 0.8526], ["O", 0.0785, 0.6138, 0.4723], ["O", 0.0953, 0.1383, 0.9018], ["B", 0.6416, 0.1359, 0.7232], ["O", 0.6231, 0.1163, 0.4668], ["O", 0.553, 0.0989, 0.8165], ["Al", 0.2731, 0.0719, 0.5566], ["O", 0.5836, 0.6369, 0.6991], ["O", 0.7448, 0.6534, 0.9352], ["O", 0.2958, 0.2505, 0.9234], ["O", 0.4581, 0.4325, 0.4787], ["O", 0.2154, 0.2071, 0.6438], ["O", 0.7353, 0.3063, 0.5777], ["O", 0.6344, 0.7029, 0.582], ["B", 0.6338, 0.847, 0.8348], ["O", 0.8628, 0.3774, 0.6875], ["O", 0.3615, 0.7176, 0.7615], ["O", 0.6471, 0.2009, 0.7623], ["O", 0.8271, 0.8975, 0.5365], ["Al", 0.0786, 0.8945, 0.6635], ["O", 0.0486, 0.976, 0.8734], ["O", 0.8869, 0.7769, 0.8525], ["B", 0.5537, 0.6283, 0.5934], ["B", 0.5073, 0.3906, 0.7868], ["O", 0.237, 0.8217, 0.5005], ["O", 0.5232, 0.1003, 0.7092], ["O", 0.9109, 0.3248, 0.9803], ["B", 0.3743, 0.3061, 0.9437], ["O", 0.5849, 0.0764, 0.6199], ["O", 0.691, 0.9258, 0.9485], ["O", 0.93, 0.5083, 0.9063], ["O", 0.8613, 0.4359, 0.4631], ["O", 0.2184, 0.6981, 0.719], ["O", 0.7385, 0.4326, 0.76], ["O", 0.4889, 0.4457, 0.9007], ["O", 0.5323, 0.602, 0.6326], ["O", 0.54, 0.4466, 0.8218], ["O", 0.8961, 0.2472, 0.8899], ["Al", 0.9969, 0.6965, 0.508], ["Al", 0.7576, 0.3035, 0.7847], ["B", 0.4322, 0.0213, 0.7177], ["O", 0.9028, 0.2823, 0.7779], ["O", 0.1496, 0.5714, 0.8785], ["B", 0.3192, 0.9393, 0.8873], ["B", 0.2826, 0.3063, 0.5386], ["O", 0.3749, 0.6027, 0.926], ["O", 0.889, 0.0489, 0.7582], ["O", 0.4102, 0.7178, 0.6727], ["O", 0.6816, 0.7303, 0.8441], ["Al", 0.153, 0.2433, 0.9329], ["O", 0.1382, 0.036, 0.7421], ["Al", 0.5789, 0.157, 0.9308], ["O", 0.0547, 0.2486, 0.492], ["O", 0.6576, 0.5905, 0.4626], ["O", 0.8364, 0.8846, 0.4632], ["B", 0.618, 0.1705, 0.5031]]}, "definitions": "The barrier for holes is the channel's valence edge less the insulator's, and that for electrons is the insulator's conduction edge less the channel's. By our own rule, the glass's valence edge passes over one filled level for every 20 anions, which in oxides usually puts it 0.2 to 0.7 eV under the highest, and with nitrogen can put it further. Its conduction edge passes over up to as many empty levels that are spread over fewer than ten atoms.", "run_times": ["r²SCAN and HSE06 on the channel's crystal in our DFT code (8 atoms): 279 s on 16 vCPUs (AMD EPYC).", "melt, quench and vibrations of the glass with PET-MAD, 6 runs (130 atoms): 977 to 2,703 s each on 4 vCPUs (AMD EPYC, Intel Xeon).", "r²SCAN relaxation of the glass in our DFT code, 6 runs (130 atoms): 220 to 573 s each on 16 vCPUs (AMD EPYC, Intel Xeon).", "levels of the glass in our DFT code, once with HSE06 and twice with dielectric-dependent PBE0, 6 runs (130 atoms): 246 to 554 s each on 16 vCPUs (AMD EPYC, Intel Xeon).", "melt and quench of the insulator on the channel with PET-MAD, 10 runs (275 atoms): 902 to 1,653 s each on 16 vCPUs (AMD EPYC, Intel Xeon).", "r²SCAN relaxation of the stack in our DFT code, 10 runs (275 atoms): 171 to 714 s each on 16 vCPUs (AMD EPYC, Intel Xeon)."]}